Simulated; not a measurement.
{"formula": "PtSnS", "space_group": "Pca2_1", "property": "core-level binding energy in X-ray photoemission", "of": {"line": "Sn 3d5/2"}, "method": {"name": "HSE06 without the valence electrons' spin–orbit coupling, with a core electron taken out of one atom in a supercell of 24 atoms, and the valence electrons relaxed (ΔSCF)", "program": "dft", "known_error": "In our tests without moments, this calculation in HSE06 put 15 measured lines of elements past Ti too low by 0.4 to 2.8 eV, so only differences between one element's crystals should be set against measurements."}, "notes": ["The hole leaves the supercell charged. The DFT code adds 0.16 eV for its periodic images, with the electrons' permittivity of 16.6 to 17.3 that it gives in r²SCAN.", "Counted from the valence band's top, an energy tells as much of that top as of the atom's charge, and a spectrum that is counted from the Fermi level would lie higher.", "The energies are the calculation's own, with no measured line to set their scale. In the supercell, the DFT code's search for a lower state of the electrons was off. Satellites, vibrations and surfaces are left out."], "values": {"binding_energy_from_the_valence_band_top_eV": 481.97, "counted_from": "the valence band's top"}, "structure": {"cell": {"a": 6.165, "b": 6.174, "c": 6.144}, "sites": [["Pt", "4a", 0.0072, 0.2359, 0], ["Sn", "4a", 0.1163, 0.6334, 0.1131], ["S", "4a", 0.1196, 0.1277, 0.3787]], "relaxed_in": "r²SCAN", "starting_structure": "a calculated one from the Open Quantum Materials Database"}, "ground_state": {"method": "r²SCAN", "program": "dft", "energy_above_hull_meV_per_atom": 0, "magnetic_order": "none"}, "notes_on_the_results": {"notes": ["The same calculation in plain r²SCAN gives 484.58 eV. Part of that difference is the core's own, and alike in all of the element's crystals.", "The energies include +0.05 eV, by which a finer search of the k-points moves their zero in the ground state's own functional.", "The remaining notes are on the crystal's structure and ground state.", "At its size, the gap in r²SCAN is typically 20 to 40% too narrow, by our tests, and can be under half the real one."]}, "run_times": {"this_property": ["HSE06 single point (12 atoms, 32 k-points): 25 s on 16 vCPUs (AMD EPYC).", "r²SCAN DFPT permittivity and Born charges with their ground state (12 atoms, 128 k-points, further k-points of its own for the field's response): 53 s on 16 vCPUs (AMD EPYC).", "pydefect, image-charge correction: 2 s on 4 vCPUs (AMD EPYC).", "HSE06 ΔSCF core-level binding energy from a ground state and a spin-polarised core-hole run (24 atoms, 16 k-points): 16 min on 16 vCPUs (AMD EPYC).", "r²SCAN single point (12 atoms, 32 k-points): 11 s on 4 vCPUs (AMD EPYC).", "r²SCAN ΔSCF core-level binding energy from a ground state and a spin-polarised core-hole run (24 atoms, 16 k-points): 44 s on 16 vCPUs (AMD EPYC).", "Together these used 4.9 vCPU-hours."]}}